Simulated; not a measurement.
{"formula": "MgMnP4O12", "space_group": "C2/c", "property": "lattice thermal conductivity", "of": {"temperature_K": 600}, "method": {"name": "the phonons' Boltzmann equation with three-phonon, four-phonon and isotope scattering but none by spins, and wave-like tunnelling between branches, on forces from r²SCAN+U", "program": "The DFT code, and phono3py 4.13, with our own scripts for the force constants, the four-phonon rates and the isotopes' scattering", "known_error": "In our test of r²SCAN near 300 K on 7 crystals with such strongly damped phonons, it was typically a factor of 1.4 from the measured value, and mostly too low. None of those was a metal or a magnet, or held hydrogen. Our first tests had four-phonon rates from the quartic constants alone. With this record's method, on r²SCAN's or r²SCAN+rVV10's forces from the DFT code, 68 crystals' conductivities near 300 K lay a median of 12% above their measured values, and missed them by a factor of 1.3 on average. Most of those have no molecular ion."}, "notes": ["The crystal is taken as perfectly ordered, and any mixing of its elements on one kind of site, as in a solid solution, would usually lower the conductivity, and greatly if their masses differ widely.", "The conductivity is a mean over directions, for the perfect lattice as it is at 0 K, whether or not that survives to this temperature.", "The force constants were fitted to the forces in 70 randomly displaced supercells, with Born charges found by perturbation theory with PBEsol+U, on the crystal as relaxed in that, with a U of 3.9 eV on Mn.", "The forces are those of the antiferromagnetic state that was calculated, at 0 K. Heat that the spins carry is left out, and so is their scattering of phonons. That scattering would lower the lattice's part, above all where the spins are disordered. In our test at 300 K, MnF₂, MnO and MnTe, and NiO and Fe₂O₃ with a U, came out at 0.7 to 1.4 times their measured conductivities, but Cr₂O₃ at 3.4 times.", "The strongest bonds set the cubic forces' share, which says little of a loosely held atom.", "The carriers' medians are weighted by the heat that each mode carries, and that of the free path needn't be the product of the other two. These medians follow whichever modes still carry the heat, so more scattering can raise them.", "Branches are counted from the lowest at each wavevector.", "The phonons' mesh has 150 wavevectors, and a listed mode's share of the heat is that of all its equivalent wavevectors together. The modes nearest Γ also stand for the longer waves that the mesh misses, so their shares, and those of the lowest frequencies, depend on the mesh. The four-phonon rates are sampled at random, so the lifetime and share of a mode that is scattered mostly that way can be far off.", "Tunnelling between branches is in the conductivity, and is left out of the shares of the heat and of the medians.", "An element's sites are numbered in the order in which the structure lists them.", "The heat capacity and the diffusivity too are the vibrations' alone.", "Wavevectors q are in the reciprocal axes of the conventional cell.", "The remaining notes are on the crystal's structure and ground state.", "In our tests on oxides of divalent Mn or Ni, the gap in r²SCAN with a U was mostly too narrow, by up to 1.8 eV.", "r²SCAN+U can choose the wrong magnetic order, or give one to a crystal that really has none."], "caution": "Some of these results are doubtful; see the notes after them.", "values": {"conductivity_W_per_m_K": 1.3, "conductivity_by_axis_W_per_m_K": {"a": 1.1, "b": 1.4, "c": 1.2}, "principal_conductivities_W_per_m_K": [1.1, 1.2, 1.4], "isotopically_pure_conductivity_W_per_m_K": 1.3, "conductivity_in_100_nm_grains_W_per_m_K": 1.2, "conductivity_by_axis_within_one_100_nm_grain_W_per_m_K": {"a": 1.1, "b": 1.3, "c": 1.2}, "frequency_below_which_heat_is_carried_in_100_nm_grains_cm-1": {"50%": 98, "90%": 1040}, "percent_of_heat_by_the_lowest_three_branches_in_100_nm_grains": 48, "lattice_thermal_diffusivity_mm2_per_s": 0.44, "isochoric_heat_capacity_MJ_per_m3_K": 2.86, "heat_carriers": {"median_free_path_nm": 1.8, "median_speed_km_per_s": 2.5, "median_lifetime_ps": 0.85, "percent_of_heat_capacity_that_carries_half_the_heat": 1.3}, "frequency_below_which_heat_is_carried_cm-1": {"50%": 79, "90%": 1027}, "percent_of_heat_by_frequency_cm-1": {"0 to 200": 75, "200 to 400": 9, "400 to 600": 5, "600 to 800": 1, "800 to 1000": 0, "1000 to 1200": 6, "over 1200": 4}, "percent_of_heat_by_branch": {"1": 18, "2": 21, "3": 11, "4": 1, "5": 1, "6": 1, "7 to 108": 48}, "modes_that_carry_the_most_heat": [{"branch": 3, "at": "q = (0, 1/5, 0)", "equivalent_wavevectors": 2, "frequency_cm-1": 53, "speed_km_per_s": 6.2, "lifetime_ps": 2.7, "percent_of_heat": 3.9}, {"branch": 2, "at": "q = (0, 1/5, 1/5)", "equivalent_wavevectors": 4, "frequency_cm-1": 38, "speed_km_per_s": 3.4, "lifetime_ps": 4.0, "percent_of_heat": 3.0}, {"branch": 2, "at": "q = (0, 0, 1/5)", "equivalent_wavevectors": 2, "frequency_cm-1": 34, "speed_km_per_s": 4.3, "lifetime_ps": 4.4, "percent_of_heat": 2.8}, {"branch": 1, "at": "q = (1/3, 1/5, −1/5)", "equivalent_wavevectors": 4, "frequency_cm-1": 41, "speed_km_per_s": 3.1, "lifetime_ps": 3.8, "percent_of_heat": 2.6}, {"branch": 1, "at": "q = (0, 1/5, 0)", "equivalent_wavevectors": 2, "frequency_cm-1": 28, "speed_km_per_s": 3.4, "lifetime_ps": 5.5, "percent_of_heat": 2.5}, {"branch": 1, "at": "q = (0, 1/5, 1/5)", "equivalent_wavevectors": 4, "frequency_cm-1": 35, "speed_km_per_s": 3.0, "lifetime_ps": 4.0, "percent_of_heat": 2.3}, {"branch": 2, "at": "q = (0, 1/5, 0)", "equivalent_wavevectors": 2, "frequency_cm-1": 37, "speed_km_per_s": 4.4, "lifetime_ps": 3.1, "percent_of_heat": 2.3}, {"branch": 2, "at": "q = (1/3, 0, −1/5)", "equivalent_wavevectors": 2, "frequency_cm-1": 35, "speed_km_per_s": 3.5, "lifetime_ps": 3.9, "percent_of_heat": 2.2}], "heat_capacity_weighted_anharmonic_linewidth_percent_of_frequency": 5.6, "that_linewidth_without_four_phonon_scattering_percent": 3.5, "cubic_forces_at_classical_thermal_displacements_percent_of_harmonic": 18, "four_phonon_percent_of_heat_carrying_phonons_scattering": 38, "tunnelling_percent_of_conductivity": 54}, "structure": {"cell": {"a": 11.94, "b": 8.323, "c": 10.236, "beta": 119.55}, "sites": [["Mg", "4e", 0, 0.546, 0.25], ["Mn", "4c", 0.25, 0.25, 0], ["P", "8f", 0.0098, 0.2404, 0.4796], ["P", "8f", 0.1966, 0.0107, 0.6925], ["O", "8f", 0.0281, 0.378, 0.4025], ["O", "8f", 0.0416, 0.2669, 0.9139], ["O", "8f", 0.0785, 0.1095, 0.1434], ["O", "8f", 0.1433, 0.1463, 0.5652], ["O", "8f", 0.1987, 0.4273, 0.8228], ["O", "8f", 0.2285, 0.077, 0.84]], "relaxed_in": "r²SCAN+U (U = 1.7 eV on Mn)", "starting_structure": "a calculated one from the Materials Project"}, "ground_state": {"method": "r²SCAN+U", "program": "dft", "energy_above_hull_meV_per_atom": 5, "magnetic_order": "antiferromagnetic"}, "notes_on_the_results": {"notes": ["The isotopes' scattering is by Tamura's formula, with each atom's density of modes from our own sum over 9,259 wavevectors, in place of phono3py's widths.", "The four-phonon rates are our own sum of the golden rule. Beside the quartic constants, their amplitude has the cubic ones in second order, which cancel much of the quartic term where stiff bonds swing.", "Resonances, which the three-phonon rates already count, are subtracted from the four-phonon ones, and a rate that then falls below zero is set to zero.", "The direction of the lowest principal value lies 10° from a.", "The conductivity along a may not be converged, since the mesh of phonons has no more wavevectors along a than the coarser one that checks it.", "The conductivity would be 40% higher without four-phonon scattering, and unchanged in the relaxation-time approximation.", "Our own correction for the longest sound waves, which phono3py's mesh samples poorly, gives 7% of the conductivity.", "The grains' walls are taken to scatter every phonon. The conductivity in grains includes 0.68 W/(m K) of tunnelling, which was calculated again with the walls' scattering added to the modes' widths. The values by axis within one grain include tunnelling.", "Tunnelling isn't calculated again for the mean values without four-phonon scattering and with one isotope of each element, but is held at 0.68 W/(m K).", "By the fitted force constants, the lowest optical mode at Γ is 75 cm⁻¹, with 90% of its kinetic energy on O (31% on O4 and 29% on O3) and 10% on P; and the lowest mode of the waves that double the cell, at the zone-boundary point q = (1, 0, 0), is 56 cm⁻¹, with 78% of its kinetic energy on O (30% on O3 and 21% on O4) and 15% on Mn. A mode can be low because its atoms are heavy, so these shares needn't show which atom is held most loosely.", "At 600 K its phonons are strongly damped. Heat then also shifts their frequencies, which is left out, and can change the value by a third or more.", "A separate calculation of its harmonic spectrum, by frozen waves, found no imaginary mode at its own wavevectors."]}, "run_times": {"this_property": ["Drawing of randomly displaced supercells: 5 s on 4 vCPUs (Intel Xeon).", "r²SCAN+U single point, 74 runs (spin-polarised): from 13 s (108 atoms, 4 k-points) to 77 s (180 atoms, 6 k-points) on 16 vCPUs, summing to 44 min.", "PBEsol+U single point, 2 runs (36 atoms, spin-polarised): 12 s (30 k-points) and 39 s (100 k-points) on 16 vCPUs (AMD EPYC).", "PBEsol+U relaxation (36 atoms, 30 k-points, spin-polarised, 7 steps): 25 s on 16 vCPUs (AMD EPYC).", "PBEsol+U single point with band energies, 2 runs (36 atoms, 100 k-points, spin-polarised): 44 s (bands at 70 k-points) and 52 s (bands at 35 k-points) on 16 vCPUs (AMD EPYC).", "PBEsol+U DFPT permittivity and Born charges with their ground state (36 atoms, 30 k-points, further k-points of its own for the field's response, spin-polarised): 99 s on 16 vCPUs (AMD EPYC).", "phono3py and our own script, phonon Boltzmann transport with three-phonon scattering and randomly sampled four-phonon processes, after a fit of force constants to given forces (36 atoms, 150 three-phonon q-points): 22 min on 16 vCPUs (AMD EPYC).", "Together these used 19 vCPU-hours."]}}